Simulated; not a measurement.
{"material": "amorphous SiO₂/largely crystalline HfO₂ with an oxide layer of 75% Ta and 25% In", "family": "dipole layers between amorphous silica and largely crystalline hafnia", "design": {"dopant": "In", "codopant": "Ta", "share": 75}, "added_cations_1e14_per_cm2": {"In": 1.81, "Ta": 5.44}, "method": "Learned potentials made this structure. NEP89 quenched the two films, and PET-MAD relaxed them, and then, with every mass set to 25 u, melted the middle of the stack at 5000 K, held it at 3200 K for 4.5 ps, cooled it to 1400 K in 9 ps and then to 100 K, and relaxed it. r²SCAN at 500 eV (PAW, Γ point, dipole correction) then relaxed it for up to 12 steps, towards 0.12 eV/Å. Atoms tagged 0 stayed where the potentials put them, and those tagged 2 moved as one body. The undoped stacks' and crystalline oxides' values were calculated beforehand in the DFT code, with the same PAW files. A threshold shift is the vacuum step of a blank, which is the same stack with a layer of HfO₂, less this stack's.", "check_against_measurements": "This method missed its check: for six elements, differences between mean shifts were 0.32 V off, where 0.25 was allowed and predicting no change gives 0.44. That supports a large change's direction, and not its size. The other quantities are unchecked. No measured shift was compared for In.", "limits": "There is no silicon channel, gate metal or fixed charge, and the layer was put at the interface by hand. The potentials have no explicit long-range electrostatics. PET-MAD's energies favour large dipoles more than r²SCAN's do, so it probably exaggerates differences between layers. The slab's free faces can set its gap. The melt's height is fixed by an assumed volume for each oxide, which the added thickness mostly repeats.", "note": "This is one small glass. Its step scatters from glass to glass by 0.6 to 1.2 V, depending on the layer, so only the mean of many is a prediction. A state's shares are as the DFT code divides it among the atoms, and another division would give other shares.", "zero_of_the_shifts": "The blank only adds HfO₂ to HfO₂, which should shift nothing, yet its vacuum step lies 0.26 ± 0.05 V from that of the stack with no layer, for an unknown cause. So the zero of these shifts is unsure by about that much, and those from the blank were mostly more negative than the measured ones. This layer's mean shift is negative from the blank and positive from the stack with no layer, so the calculation doesn't show which way it moves a threshold.", "threshold_shift_of_all_cells_V": {"mean": -0.148, "standard_error": 0.063, "cells": 125, "mean_from_the_stack_with_no_layer": 0.108}, "r2SCAN": {"vacuum_step_hafnia_less_silica_eV": -1.252, "slab_gap_eV": 3.614, "highest_filled_state_shares": {"O": 0.95, "Si": 0.02, "Hf": 0.02, "Ta": 0.01, "In": 0.0}, "lowest_empty_state_shares": {"O": 0.49, "Si": 0.04, "Hf": 0.01, "Ta": 0.15, "In": 0.31}, "threshold_shift_V": 0.236, "largest_force_left_eV_per_angstrom": 0.079, "dopants": {"In": {"effective_coordination_number": 5.21, "oxygen_bond_angstrom": 2.165, "share_of_its_oxygens_on_Si": 0.6, "share_of_its_oxygens_on_Hf": 0.2}, "Ta": {"effective_coordination_number": 4.98, "oxygen_bond_angstrom": 1.922, "share_of_its_oxygens_on_Si": 0.48, "share_of_its_oxygens_on_Hf": 0.33}}, "Si_O_Si_bridges": 39, "oxygens_on_one_Si": 18, "O_O_bonds": 0}, "structure_from_the_learned_potentials": {"cell_angstrom": [10.5, 10.5, 30.0], "elements": "O Si O O O Si Si Si Si O O Si O O O O Si O O O O O O Si O Si O O O O O Si O O O O Si O O Si O O Si O Si Si O O O Si Si Si Si O Si Si O Si O O O Si Si O O O O O O O O O O Hf O O O Hf Hf Hf O O O Hf O O O O Hf Hf Hf Hf O Hf Hf O O O O O Hf Hf O O O Hf Hf Hf O O O O O O O Hf O O O O O O O Hf O O Hf Hf Hf O O Hf O O O O Hf O O O O O O Hf O Ta O O O O O In O Ta Ta O O O O O O O In Ta O Ta O O Ta O", "tags": "10011101111111000001100011010111011110101011100001010001110100000111000122221112212121111111212211222121222122221112111221121212211122112211221211111111111111111111111111", "positions_angstrom": [[5.066, 1.523, 11.955], [4.524, 10.298, 6.016], [1.972, 4.996, 6.562], [3.571, 0.148, 10.078], [1.57, 3.532, 10.301], [1.085, 2.71, 11.606], [3.104, 3.962, 7.133], [8.577, 7.015, 11.834], [5.942, 7.578, 10.717], [0.843, 8.245, 10.629], [7.284, 7.992, 11.559], [7.784, 1.584, 13.88], [10.016, 2.216, 11.378], [7.138, 3.837, 10.824], [4.598, 0.019, 7.654], [3.506, 0.895, 5.353], [0.924, 6.164, 7.028], [7.426, 4.479, 6.41], [9.435, 8.549, 8.726], [8.254, 5.628, 12.545], [2.789, 6.056, 13.66], [1.912, 10.171, 6.958], [0.801, 6.593, 8.597], [9.848, 1.529, 6.361], [9.665, 7.903, 12.638], [8.072, 6.103, 15.732], [3.828, 8.836, 5.792], [3.602, 10.148, 12.724], [4.62, 3.964, 6.465], [0.88, 3.66, 12.936], [2.939, 5.592, 11.082], [10.372, 7.495, 9.564], [3.237, 8.404, 8.311], [3.441, 5.381, 16.015], [4.876, 4.784, 12.774], [0.435, 8.052, 15.59], [0.422, 8.774, 12.123], [7.57, 10.186, 7.61], [2.279, 1.648, 11.877], [2.565, 8.672, 6.836], [0.86, 5.387, 15.494], [9.697, 3.078, 6.767], [3.649, 0.766, 11.594], [4.783, 7.196, 11.825], [3.808, 6.013, 12.398], [2.15, 1.126, 6.236], [9.974, 0.565, 7.674], [9.91, 5.659, 6.644], [6.497, 2.114, 6.997], [3.008, 4.293, 10.135], [7.138, 0.727, 6.426], [9.251, 0.731, 11.425], [8.919, 4.444, 7.115], [8.658, 4.427, 8.734], [4.135, 9.626, 8.939], [7.24, 4.829, 9.532], [5.346, 8.751, 9.73], [9.393, 8.631, 15.746], [6.092, 4.233, 8.612], [8.034, 0.723, 12.501], [2.488, 2.455, 7.132], [8.942, 10.105, 8.492], [6.124, 3.7, 7.068], [1.508, 7.546, 6.354], [8.492, 1.073, 5.581], [6.575, 6.285, 9.888], [8.717, 0.296, 9.96], [9.313, 6.608, 10.408], [3.309, 4.565, 8.598], [6.03, 0.002, 5.48], [0.724, 1.404, 5.504], [4.275, 3.429, 10.62], [3.656, 2.662, 22.829], [5.406, 3.779, 23.11], [0.16, 5.189, 22.628], [5.4, 5.15, 24.579], [5.418, 3.839, 20.961], [7.148, 0.21, 20.474], [7.006, 5.208, 20.536], [7.159, 1.196, 24.22], [7.157, 10.439, 22.638], [9.02, 1.416, 20.67], [1.905, 10.399, 24.592], [5.547, 2.653, 18.852], [7.154, 7.913, 22.821], [5.464, 9.292, 21.061], [1.861, 9.223, 21.044], [4.594, 1.38, 17.6], [1.781, 8.006, 19.336], [3.59, 0.013, 20.541], [0.354, 5.133, 20.476], [10.278, 1.26, 16.172], [3.645, 5.19, 22.628], [8.885, 2.683, 19.072], [8.91, 3.777, 23.113], [8.903, 5.152, 24.58], [0.299, 9.304, 18.986], [7.461, 6.904, 19.657], [8.912, 10.4, 24.59], [5.407, 10.4, 24.593], [5.404, 9.03, 23.12], [3.679, 4.984, 20.506], [3.654, 10.438, 22.636], [10.226, 1.247, 18.321], [0.159, 2.662, 22.831], [3.65, 6.441, 24.214], [1.907, 3.78, 23.117], [0.246, 0.287, 20.33], [0.158, 10.44, 22.632], [0.153, 7.914, 22.824], [5.41, 2.342, 24.64], [1.899, 7.593, 24.643], [8.962, 4.24, 20.872], [4.262, 4.368, 18.641], [5.213, 1.225, 20.332], [3.658, 1.193, 24.22], [7.174, 4.023, 18.963], [10.349, 6.905, 19.755], [5.185, 6.39, 20.615], [1.909, 2.342, 24.647], [5.405, 7.59, 24.642], [2.208, 6.331, 20.329], [8.912, 5.933, 17.155], [7.152, 6.443, 24.209], [5.738, 3.416, 16.771], [7.149, 5.188, 22.624], [5.558, 7.997, 19.42], [8.905, 9.03, 23.116], [0.159, 1.191, 24.22], [2.028, 1.149, 20.198], [7.252, 1.513, 18.848], [8.914, 8.232, 19.145], [7.161, 2.664, 22.826], [8.9, 7.592, 24.641], [9.252, 2.097, 14.378], [1.937, 3.931, 20.988], [1.903, 9.03, 23.117], [3.652, 7.913, 22.83], [1.551, 8.755, 13.227], [3.66, 8.949, 19.181], [1.903, 5.15, 24.59], [8.908, 2.343, 24.647], [8.873, 9.363, 20.891], [0.153, 6.444, 24.214], [10.456, 10.304, 11.91], [1.972, 6.966, 15.732], [3.911, 2.785, 14.739], [8.974, 2.9, 16.935], [6.488, 5.84, 15.8], [5.109, 6.84, 17.862], [2.018, 7.089, 17.553], [9.224, 3.988, 13.226], [10.481, 4.227, 18.639], [2.705, 9.86, 14.389], [5.692, 3.329, 11.925], [0.86, 3.012, 15.976], [8.937, 8.627, 17.274], [1.452, 0.425, 15.279], [4.217, 0.132, 15.265], [7.029, 9.339, 19.022], [3.246, 8.277, 15.248], [7.122, 2.985, 13.274], [2.27, 4.005, 14.584], [10.099, 4.4, 16.721], [8.398, 7.528, 15.04], [5.03, 1.72, 15.79], [9.34, 10.169, 15.296], [8.859, 4.811, 15.083], [5.033, 5.239, 16.915], [6.733, 1.158, 15.024]]}, "structure_after_r2SCAN": {"cell_angstrom": [10.5, 10.5, 30.0], "elements": "O Si O O O Si Si Si Si O O Si O O O O Si O O O O O O Si O Si O O O O O Si O O O O Si O O Si O O Si O Si Si O O O Si Si Si Si O Si Si O Si O O O Si Si O O O O O O O O O O Hf O O O Hf Hf Hf O O O Hf O O O O Hf Hf Hf Hf O Hf Hf O O O O O Hf Hf O O O Hf Hf Hf O O O O O O O Hf O O O O O O O Hf O O Hf Hf Hf O O Hf O O O O Hf O O O O O O Hf O Ta O O O O O In O Ta Ta O O O O O O O In Ta O Ta O O Ta O", "tags": "10011101111111000001100011010111011110101011100001010001110100000111000122221112212121111111212211222121222122221112111221121212211122112211221211111111111111111111111111", "positions_angstrom": [[5.156, 1.47, 11.914], [4.524, 10.298, 6.016], [1.972, 4.996, 6.562], [3.572, 0.177, 10.039], [1.677, 3.461, 10.314], [1.2, 2.663, 11.635], [3.104, 3.962, 7.133], [8.63, 6.99, 11.851], [5.974, 7.576, 10.726], [0.883, 8.212, 10.59], [7.322, 7.952, 11.575], [7.956, 1.492, 13.85], [10.124, 2.183, 11.392], [7.186, 3.827, 10.822], [4.598, 0.019, 7.654], [3.506, 0.895, 5.353], [0.924, 6.164, 7.028], [7.426, 4.479, 6.41], [9.435, 8.549, 8.726], [8.367, 5.594, 12.578], [2.902, 5.96, 13.678], [1.912, 10.171, 6.958], [0.801, 6.593, 8.597], [9.848, 1.529, 6.361], [9.721, 7.914, 12.612], [8.339, 5.938, 15.758], [3.828, 8.836, 5.792], [3.745, 10.029, 12.62], [4.62, 3.964, 6.465], [1.019, 3.622, 12.95], [3.018, 5.552, 11.095], [10.371, 7.49, 9.556], [3.237, 8.404, 8.311], [3.743, 5.198, 15.979], [4.98, 4.749, 12.77], [0.722, 7.886, 15.503], [0.508, 8.734, 12.088], [7.57, 10.186, 7.61], [2.397, 1.61, 11.943], [2.565, 8.672, 6.836], [1.136, 5.226, 15.582], [9.697, 3.078, 6.767], [3.736, 0.722, 11.572], [4.834, 7.178, 11.844], [3.902, 5.964, 12.4], [2.15, 1.126, 6.236], [9.974, 0.565, 7.674], [9.91, 5.659, 6.644], [6.497, 2.114, 6.997], [3.092, 4.257, 10.143], [7.138, 0.727, 6.426], [9.372, 0.691, 11.407], [8.919, 4.444, 7.115], [8.658, 4.427, 8.734], [4.135, 9.626, 8.939], [7.245, 4.824, 9.532], [5.347, 8.749, 9.749], [9.689, 8.462, 15.737], [6.092, 4.233, 8.612], [8.159, 0.631, 12.474], [2.488, 2.455, 7.132], [8.942, 10.105, 8.492], [6.124, 3.7, 7.068], [1.508, 7.546, 6.354], [8.492, 1.073, 5.581], [6.585, 6.282, 9.882], [8.775, 0.29, 9.961], [9.327, 6.595, 10.405], [3.309, 4.565, 8.598], [6.03, 0.002, 5.48], [0.724, 1.404, 5.504], [4.376, 3.411, 10.623], [4.112, 2.339, 22.818], [5.862, 3.456, 23.099], [0.615, 4.866, 22.617], [5.856, 4.827, 24.568], [5.856, 3.521, 20.936], [7.577, -0.097, 20.457], [7.445, 4.897, 20.525], [7.615, 0.873, 24.208], [7.613, 10.116, 22.626], [9.452, 1.103, 20.649], [2.361, 10.076, 24.58], [5.964, 2.366, 18.828], [7.61, 7.59, 22.809], [5.906, 8.987, 21.057], [2.311, 8.909, 21.045], [4.931, 1.14, 17.575], [2.214, 7.729, 19.321], [4.026, -0.29, 20.533], [0.795, 4.84, 20.458], [10.519, 1.086, 16.127], [4.1, 4.867, 22.617], [9.302, 2.389, 19.061], [9.366, 3.454, 23.102], [9.359, 4.829, 24.569], [0.722, 9.032, 19.006], [7.896, 6.61, 19.686], [9.368, 10.077, 24.578], [5.863, 10.077, 24.582], [5.86, 8.707, 23.109], [4.115, 4.682, 20.496], [4.109, 10.115, 22.625], [10.611, 1.006, 18.242], [0.615, 2.34, 22.82], [4.106, 6.118, 24.202], [2.363, 3.457, 23.105], [0.676, -0.03, 20.372], [0.614, 10.117, 22.621], [0.608, 7.591, 22.812], [5.866, 2.02, 24.628], [2.355, 7.27, 24.632], [9.403, 3.916, 20.863], [4.644, 4.069, 18.627], [5.634, 0.917, 20.291], [4.114, 0.87, 24.208], [7.586, 3.737, 18.943], [10.794, 6.626, 19.778], [5.625, 6.074, 20.62], [2.365, 2.019, 24.636], [5.86, 7.267, 24.63], [2.65, 6.003, 20.223], [9.162, 5.747, 17.189], [7.607, 6.12, 24.198], [6.086, 3.184, 16.737], [7.605, 4.866, 22.613], [5.995, 7.683, 19.433], [9.36, 8.708, 23.105], [0.614, 0.868, 24.209], [2.447, 0.839, 20.221], [7.664, 1.224, 18.845], [9.35, 7.926, 19.137], [7.616, 2.341, 22.815], [9.356, 7.27, 24.629], [9.423, 1.986, 14.334], [2.373, 3.635, 20.98], [2.358, 8.708, 23.106], [4.108, 7.59, 22.818], [1.681, 8.654, 13.139], [4.103, 8.656, 19.19], [2.359, 4.828, 24.579], [9.364, 2.02, 24.635], [9.312, 9.044, 20.893], [0.608, 6.122, 24.202], [10.596, 10.281, 11.872], [2.266, 6.81, 15.662], [4.179, 2.682, 14.73], [9.259, 2.692, 16.932], [6.762, 5.634, 15.775], [5.475, 6.533, 17.894], [2.386, 6.986, 17.481], [9.349, 3.914, 13.194], [10.838, 4.01, 18.606], [2.894, 9.703, 14.298], [5.781, 3.274, 11.949], [1.097, 2.836, 15.915], [9.367, 8.438, 17.292], [1.676, 0.278, 15.204], [4.407, 0.018, 15.153], [7.46, 9.036, 19.021], [3.508, 8.132, 15.123], [7.263, 2.892, 13.256], [2.48, 3.838, 14.589], [10.361, 4.218, 16.722], [8.648, 7.373, 15.088], [5.269, 1.54, 15.759], [9.58, 9.993, 15.282], [9.142, 4.672, 15.084], [5.329, 4.983, 16.886], [6.954, 0.985, 14.994]]}, "run_times": ["melt and quench of 2 cells with the learned potential PET-MAD, 64 runs (170 atoms): 2,376 to 5,275 s each on 4 vCPUs (AMD EPYC, Intel Xeon).", "r²SCAN relaxation, 128 runs (170 atoms): 103 to 959 s each on 16 vCPUs (AMD EPYC, Intel Xeon).", "HSE06 single point, 4 runs (170 atoms): 453 to 756 s each on 16 vCPUs (AMD EPYC, Intel Xeon)."]}